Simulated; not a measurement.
{"material": "amorphous Ge₃₆Sb₂₈Se₃₆", "family": "infrared chalcogenide glasses", "design": {"base": "Se", "second": "Ge", "second_percent": 36, "third": "Sb", "third_percent": 28, "fourth": null, "fourth_percent": 0}, "nominal_atomic_percent": {"Ge": 36.0, "Sb": 28.0, "Se": 36.0}, "method": "One cell of this glass, which learned potentials quenched from the melt and DFT then relaxed. One cell's values scatter about the glass's. The melts were cooled under a load, which was chosen to bring six trial glasses near their measured densities. So fast a quench leaves more disorder than a real glass has, and the composition may really crystallise or unmix. VASP then calculated the cells in r²SCAN+rVV10 at one k-point, without spin. A cell counts as relaxed if no force is over 0.15 eV/Å. A learned potential proposes how the ions follow a strain or a field, and directions in which it slides are pinned. That can leave one cell's modulus a fifth too high. The moduli are Voigt's averages, an upper bound. Neighbours are counted within 0.4 Å of the sum of their covalent radii but not across four-membered rings, and their means are over the atoms. The mean bond length averages each kind of bond's median. The formation energy is from the elements' crystals and molecules, whose runs had their own cutoff and k-meshes, with no correction. The electrons' responses are plain r²SCAN's. The spectrum is of independent electrons on a finer mesh, with the empty bands raised by HSE06's shift. Tauc's line is fitted where α is 100,000 to 400,000 per cm. The index is at 1550 nm, from that spectrum alone. The index leaves out the defects' absorption, below the Tauc gap or under 0.25 eV in r²SCAN. A nearly gapless cell's index can be a fifth from the others'.", "check_against_measurements": {"summary": "Against measurements on chalcogenide films and glasses, this method's mean error, and its root-mean-square error in a change, were: density 3% low and 4% (32 cases, and 1 with no value); Young's modulus 14% low and 20% (32 cases); index 7% high and 11% (18 cases); dielectric constant κ 4% high and 24% (8 cases, and 2 with no value); Tauc gap 22% low and 29% (27 cases). Over amorphous materials of all sorts, they were 1% high and 2% for 50 bond lengths, and 1% high and 13% for 53 coordination numbers. Between like materials the Tauc gap did no better than predicting no change. There were too few cases to judge dielectric constant κ. No formation energy or thermal conductivity was compared.", "properties": {"density": {"bar": "met", "least_change_taken_as_resolved": "10%"}, "Young's modulus": {"bar": "missed, with an error in a change of 20%, against a bar of 13% and 44% for predicting no change", "least_change_taken_as_resolved": "22%"}, "refractive index": {"bar": "missed, with an error in a change of 11%, against a bar of 3.5% and 22% for predicting no change", "least_change_taken_as_resolved": "13%"}, "mean bond length": {"bar": "missed, with an error in a change of 2.7% among films, against a bar of 2% and 22% for predicting no change", "least_change_taken_as_resolved": "4%"}, "mean coordination number": {"bar": "missed, with an error in a change of 13% (15% among films), against a bar of 10% and 69% for predicting no change", "least_change_taken_as_resolved": "17%"}}, "failed": {"Tauc gap, between like materials": "an error in a change of 29%, against a bar of 9% and 24% for predicting no change"}}, "atoms_in_the_cell": {"Ge": 36, "Sb": 28, "Se": 36}, "density_g_per_cm3": 5.161, "mean_coordination": 3.02, "mean_bond_length_angstrom": 2.581, "formation_energy_ev_per_atom": -0.031, "refractive_index": 4.287, "tauc_gap_ev": 0.548, "hse06_gap_between_levels_at_gamma_ev": 0.649, "failures": ["It gave no elastic constants. They came out unstable, which this method's noise can cause.", "It gave no response to a field. Its ε∞ was very uneven or far too large, as a level in the gap can make it, and is left out."], "structure_from_the_learned_potential": {"cubic_cell_side_angstrom": 14.14, "positions_angstrom": {"Ge": [[1.008, 10.307, 10.603], [11.579, 4.554, 0.842], [8.986, 8.789, 3.592], [4.713, 11.977, 9.344], [5.285, 3.525, 6.8], [2.21, 9.567, 14.062], [4.507, 1.991, 8.519], [9.21, 9.214, 13.304], [12.158, 2.461, 13.782], [5.466, 2.635, 10.671], [12.053, 10.881, 3.017], [10.807, 10.255, 11.685], [13.383, 6.142, 0.382], [13.305, 10.96, 12.199], [4.482, 11.65, 2.34], [6.519, 0.927, 3.077], [8.685, 8.548, 9.078], [1.056, 13.647, 4.878], [6.814, 8.811, 10.609], [1.449, 7.728, 7.645], [5.947, 1.564, 13.832], [4.599, 9.868, 8.097], [13.926, 3.2, 12.134], [11.839, 0.48, 3.26], [0.924, 2.432, 2.73], [3.952, 12.694, 5.84], [1.789, 2.028, 11.079], [4.358, 0.404, 4.187], [13.193, 13.764, 9.346], [5.991, 9.573, 14.125], [2.37, 12.395, 9.985], [8.644, 6.814, 7.372], [6.44, 9.856, 6.53], [2.048, 2.044, 8.604], [7.539, 7.907, 5.491], [8.91, 4.354, 7.936]], "Sb": [[4.49, 4.257, 2.075], [2.11, 13.799, 12.282], [2.576, 7.203, 1.277], [8.629, 12.24, 3.009], [9.753, 2.573, 10.336], [7.15, 7.449, 12.841], [7.89, 3.41, 13.747], [5.631, 13.871, 7.674], [7.467, 4.379, 11.087], [0.719, 4.059, 7.368], [11.254, 6.902, 6.825], [13.338, 13.635, 11.995], [1.288, 13.735, 7.923], [12.138, 1.875, 8.499], [3.394, 2.163, 0.323], [3.544, 8.557, 3.653], [8.44, 0.247, 9.176], [10.405, 0.078, 7.049], [6.943, 11.465, 10.667], [9.306, 5.957, 0.852], [9.616, 5.165, 3.743], [2.108, 5.021, 4.959], [4.463, 6.07, 6.397], [10.377, 12.749, 10.728], [9.9, 1.26, 12.979], [0.514, 6.534, 11.225], [8.292, 10.994, 8.082], [11.636, 11.897, 8.304]], "Se": [[2.558, 9.702, 6.921], [10.851, 12.685, 1.623], [3.535, 3.584, 11.815], [6.726, 13.886, 1.009], [0.183, 7.249, 2.253], [6.847, 3.234, 2.736], [11.017, 7.396, 4.173], [5.943, 11.527, 4.898], [2.676, 0.386, 2.419], [0.235, 10.885, 0.234], [12.932, 7.686, 12.774], [10.793, 8.381, 10.142], [5.773, 9.346, 2.388], [2.287, 10.761, 3.097], [3.849, 2.572, 5.083], [5.452, 5.409, 0.012], [10.038, 10.778, 4.751], [2.353, 5.754, 8.705], [5.879, 0.511, 11.7], [4.118, 11.16, 13.834], [11.002, 4.341, 6.549], [12.904, 12.68, 4.609], [12.894, 4.597, 10.507], [8.492, 0.368, 4.3], [4.963, 7.923, 9.415], [14.093, 1.741, 4.912], [11.761, 3.85, 3.104], [1.042, 4.815, 13.542], [6.087, 6.378, 4.343], [2.505, 8.844, 11.761], [13.959, 8.606, 9.203], [10.605, 8.328, 0.877], [7.572, 3.08, 6.314], [13.441, 1.028, 1.219], [7.891, 11.039, 0.016], [0.513, 7.123, 5.57]]}}, "structure_relaxed_by_dft": {"cubic_cell_side_angstrom": 14.183, "positions_angstrom": {"Ge": [[0.909, 10.458, 10.631], [11.632, 4.58, 0.912], [8.938, 8.699, 3.543], [4.713, 11.98, 9.398], [5.312, 3.464, 6.771], [2.14, 9.853, 14.135], [4.54, 1.971, 8.552], [9.183, 9.054, 13.297], [12.164, 2.511, 13.801], [5.449, 2.796, 10.698], [12.065, 10.828, 2.882], [10.743, 10.311, 11.776], [13.434, 6.167, 0.397], [13.23, 11.069, 12.235], [4.444, 11.744, 2.388], [6.577, 0.808, 3.023], [8.639, 8.606, 9.161], [1.11, 13.64, 4.781], [6.817, 8.773, 10.793], [1.445, 7.748, 7.729], [6.024, 1.579, 13.874], [4.617, 9.852, 8.158], [13.936, 3.294, 12.136], [12.096, 0.553, 3.343], [0.974, 2.473, 2.64], [3.945, 12.67, 5.842], [1.732, 2.055, 11.117], [4.414, 0.328, 4.168], [13.24, 13.749, 9.27], [5.623, 9.367, 14.115], [2.368, 12.475, 9.963], [8.641, 6.839, 7.466], [6.427, 9.848, 6.555], [2.069, 2.049, 8.668], [7.581, 7.926, 5.535], [8.988, 4.361, 8.067]], "Sb": [[4.659, 4.295, 2.297], [2.081, 13.849, 12.264], [2.603, 7.434, 1.129], [8.695, 12.209, 2.799], [10.003, 2.642, 10.445], [7.177, 7.17, 12.941], [8.049, 3.338, 13.82], [5.623, 13.864, 7.69], [7.618, 4.454, 11.163], [0.749, 4.13, 7.539], [11.256, 7.036, 6.88], [13.33, 13.748, 11.948], [1.313, 13.822, 7.855], [12.168, 1.836, 8.469], [3.549, 2.349, 0.459], [3.542, 8.603, 3.632], [8.539, 0.339, 9.228], [10.381, 0.063, 7.014], [6.953, 11.475, 10.758], [9.35, 5.976, 0.994], [9.726, 5.067, 3.917], [2.068, 5.052, 5.069], [4.543, 6.049, 6.404], [10.43, 12.826, 10.768], [9.968, 1.182, 13.017], [0.601, 6.655, 11.29], [8.241, 11.052, 8.108], [11.571, 11.903, 8.257]], "Se": [[2.504, 9.746, 7.041], [10.929, 12.642, 1.514], [3.441, 3.683, 11.744], [6.645, 13.809, 0.917], [0.248, 7.327, 2.21], [6.964, 3.128, 2.793], [11.005, 7.372, 4.216], [5.994, 11.558, 4.951], [2.742, 0.392, 2.333], [0.081, 11.019, 0.245], [12.878, 7.616, 12.794], [10.835, 8.561, 10.105], [5.743, 9.416, 2.433], [2.256, 10.847, 3.216], [3.91, 2.547, 4.991], [5.396, 5.182, 14.149], [10.013, 10.75, 4.6], [2.461, 5.823, 8.779], [5.915, 0.644, 11.688], [3.968, 11.446, 14.033], [11.124, 4.46, 6.615], [13.028, 12.626, 4.523], [13.148, 4.719, 10.357], [8.578, 0.252, 4.18], [4.931, 7.949, 9.566], [14.156, 1.701, 4.812], [11.91, 3.856, 3.18], [1.045, 4.809, 13.646], [6.112, 6.391, 4.309], [2.478, 9.128, 11.845], [13.98, 8.569, 9.322], [10.622, 8.351, 0.905], [7.629, 3.004, 6.455], [13.575, 1.099, 1.119], [7.668, 10.768, 14.087], [0.474, 7.1, 5.671]]}}, "run_times": ["melt and quench on a learned NEP in LAMMPS, and an anneal on PET-MAD-S 1.6, 6 runs (100 atoms): 1,211 to 1,257 s each on 4 vCPUs (AMD EPYC).", "r²SCAN+rVV10 relaxation in VASP, 6 runs (100 atoms): 435 to 1,268 s each on 16 vCPUs (AMD EPYC, Intel Xeon).", "r²SCAN response to a field in VASP, 3 runs (100 atoms): 2,623 to 3,209 s each on 16 vCPUs (AMD EPYC, Intel Xeon).", "r²SCAN+rVV10 elastic constants in VASP, 5 runs (100 atoms): 628 to 891 s each on 16 vCPUs (AMD EPYC).", "HSE06 levels in VASP, 4 runs (100 atoms): 99 to 240 s each on 16 vCPUs (AMD EPYC, Intel Xeon).", "r²SCAN optical spectrum in VASP, 4 runs (100 atoms): 423 to 881 s each on 16 vCPUs (AMD EPYC, Intel Xeon).", "r²SCAN response to a field in VASP, with no result: 192 s on 16 vCPUs (AMD EPYC).", "r²SCAN+rVV10 force constants in VASP, 2 runs (100 atoms): 438 to 889 s each on 16 vCPUs (AMD EPYC).", "r²SCAN+rVV10 elastic constants in VASP, with no result: 1,070 s on 16 vCPUs (AMD EPYC)."]}